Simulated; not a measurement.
{"formula": "Bi4Au3O12", "space_group": "Im-3", "property": "Mössbauer parameters", "of": {"nucleus": "197Au"}, "method": {"name": "r²SCAN", "program": "dft", "known_error": "Those of linear gold(I) were 11 to 38% too small, and those of square-planar gold(III) up to 1.9 mm/s off, most of all where the measured one is near zero."}, "notes": ["Spin–orbit coupling is left out, which can move the gradients at and beside Bi and Au. In our tests it moved some heavy elements' by next to nothing, and Bi's in Bi₂Se₃ by over half."], "values": {"sites": {"Au": {"isomer_shift_mm_per_s": null, "quadrupole_splitting_mm_per_s": 1.6, "Vzz_1e21_V_per_m2": 15.0, "asymmetry": 0.18, "Vzz_axis": "along ⟨100⟩"}}}, "structure": {"cell": {"a": 8.281}, "sites": [["Bi", "8c", 0.25, 0.25, 0.25], ["Au", "6b", 0, 0.5, 0.5], ["O", "24g", 0, 0.1686, 0.3271]], "relaxed_in": "r²SCAN", "starting_structure": "a calculated one from the Alexandria database"}, "ground_state": {"method": "r²SCAN", "program": "dft", "energy_above_hull_meV_per_atom": 23, "magnetic_order": "none"}, "notes_on_the_results": {"notes": ["The parameters are for atoms at rest. Velocities are for the γ ray of 77.3 keV. The splitting has the sign of eQVzz, for the ground level's tabulated quadrupole moment Q of +547 mb (Stone, IAEA, INDC(NDS)-0833, 2021).", "At Au the isomer shift comes out as +0.95 mm/s.", "By Löwdin's projections in the DFT code, Au's d orbitals hold 8.98 electrons, and dxy + dx²−y² − (dxz + dyz)/2 − dz² is −0.68, with z along the axis of Vzz. These counts move charge from anions to cations, so they compare only between sites with like neighbours, and to about 0.03 electron. A positive imbalance makes Vzz more positive, but uneven p orbitals, which aren't counted, often outweigh it.", "The isomer shift is against a source in Pt, from the density at the nucleus by a straight line that is fitted to the measured shifts of 12 sites. It misses those by nearly a fifth of their range, so the shift isn't given as a value."]}, "run_times": {"this_property": ["r²SCAN single point with electric field gradients (19 atoms, 9×9×9 k-mesh): 56 s on 4 vCPUs (Intel Xeon).", "r²SCAN single point with electric field gradients on a coarser k-mesh as a check (19 atoms, 7×7×7 k-mesh): 35 s on 4 vCPUs (Intel Xeon).", "r²SCAN single point (19 atoms, 7×7×7 k-mesh): 22 s on 4 vCPUs (AMD EPYC).", "Together these used 7.5 vCPU-minutes."]}}